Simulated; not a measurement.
{"formula": "NaCe3S6", "space_group": "Cmc2_1", "property": "band gap", "method": {"name": "HSE06, without phonons or spin–orbit coupling", "program": "dft", "known_error": "We have no test on such magnets, and in our tests on 44 magnetic insulators of 3d metals HSE06 missed the measured gap by 0.7 eV on average."}, "notes": ["Coordinates of k are in the reciprocal axes of the conventional cell.", "The remaining notes are on the crystal's structure and ground state.", "r²SCAN leaves the 4f electron of trivalent Ce at the Fermi level, which can make an insulator a metal. A partly filled 4f shell has several states in r²SCAN, and a calculation can end in one that is up to 0.1 eV per atom above the lowest.", "r²SCAN can choose the wrong magnetic order, or give one to a crystal that really has none."], "caution": "The crystal's structure or ground state is in some doubt; see the notes after the results.", "values": {"band_gap_eV": 0.56, "gap_type": "indirect, but nearly direct", "valence_top_at": "Γ", "conduction_bottom_at": "zone-boundary point k = (0.5, 0.5, 0)", "least_direct_gap_eV": 0.57, "least_direct_gap_at": "zone-boundary point k = (0.5, 0.5, 0)", "sizes_of_the_largest_moments_within_atomic_spheres_μB": {"Ce": 0.67, "S": 0.13}}, "structure": {"cell": {"a": 10.687, "b": 13.266, "c": 6.928}, "sites": [["Na", "4a", 0, 0.1708, 0], ["Ce", "4a", 0, 0.3948, 0.394], ["Ce", "8b", 0.1831, 0.1065, 0.4916], ["S", "4a", 0, 0.0077, 0.2548], ["S", "4a", 0, 0.2339, 0.6295], ["S", "8b", 0.161, 0.4704, 0.6873], ["S", "8b", 0.1746, 0.2712, 0.229]], "relaxed_in": "r²SCAN", "starting_structure": "a calculated one from the Alexandria database"}, "ground_state": {"method": "r²SCAN", "program": "dft", "energy_above_hull_meV_per_atom": 45, "band_gap_eV": 0.15, "magnetic_order": "antiferromagnetic", "kind_of_order_is_decided_in_this_method": false}, "notes_on_the_results": {"notes": ["The remaining notes are on the crystal's structure and ground state.", "The magnetic order is undecided, since the lowest states are too close to rank with confidence."]}, "run_times": {"this_property": ["HSE06 single point with band energies, with its SCF unconverged, 2 runs (20 atoms, 3×3×3 k-mesh, spin-polarised): 2.9 min (bands at 7 k-points) and 2.9 min (bands at 6 k-points) on 16 vCPUs (Intel Xeon).", "HSE06 single point with band energies, 2 runs (20 atoms, 3×3×3 k-mesh, spin-polarised): 38 min (bands at 7 k-points) and 40 min (bands at 6 k-points) on 16 vCPUs (Intel Xeon).", "HSE06 single point with band energies (20 atoms, 3×3×3 k-mesh, bands at 7 k-points, spin-polarised): 29 min on 32 vCPUs (Intel Xeon).", "PBEsol+U single point, with its SCF unconverged (20 atoms, 8 k-points, spin-polarised): 21 min on 4 vCPUs (Intel Xeon).", "PBEsol+U single point, 2 runs (20 atoms, 8 k-points, spin-polarised): 60 s to 6.6 min each on 4 vCPUs (Intel Xeon).", "PBEsol+U search for the lowest filling of the orbitals (20 atoms, 8 k-points, spin-polarised, light settings): 21 min on 16 vCPUs (Intel Xeon).", "Together these used 46 vCPU-hours."]}}